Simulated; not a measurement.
{"formula": "Tb3Tl5", "space_group": "Cmcm", "property": "orbital make-up of the electronic states", "method": {"name": "r²SCAN, with Löwdin's projections of the states", "program": "our DFT code", "known_error": "In our tests on 61 crystals, our DFT code and VASP agreed within 0.05 eV on a centre and 1 point on a share nine times in ten, but another choice of orbitals often changes a share by 10 to 60% of itself, and typically moves a centre by 0.1 eV, or by 0.3 for an early metal's d and 0.7 for a metal's p."}, "notes": ["Our DFT code projects the states on free atoms' orbitals, made orthogonal by Löwdin's method, and our own script averages over energy, so counts and shares are approximate.", "A shell's centre is the mean energy of the middle 80% of its filled states, over all its element's atoms, and its marks are the means around their 10% and 90% points. Its count includes its share of the bonds, so a formally empty shell has one too.", "Energies are from the Fermi level, and states are counted down to −17 eV. A shell may have gaps between its marks, so its centre is a mean and needn't be a level. Weight in a distant band can pull a mark far out, and the centre too.", "Densities of states are of both spins, and are converged to about 5%, except beside narrow peaks and in dips. Those at the Fermi level are averaged over about 0.1 eV, so beside a steep edge they take in its tail.", "The rest of the states lies in shells that aren't named, such as most elements' outer s, or in no orbital, as between the atoms. Most metals' empty p shells aren't projected on, so their neighbours' counts and shares take in part of that weight.", "The d shell of Tb is wide enough to take in part of the neighbours' states, so its weight in the filled states and at the Fermi level can be too high.", "These states are calculated without spin–orbit coupling, which would split Tl 6p.", "The remaining notes are on the crystal's structure and ground state.", "Tb is calculated as trivalent, with its 4f electrons held in the core, so their moment and levels are left out. Its PAW file is pslibrary's, regenerated with an added f projector that was set by agreement with VASP.", "The ground state's values with spin–orbit coupling are our DFT code's without it, plus the changes that VASP finds in r²SCAN, since our DFT code can't add it with our PAW files that hold 4f electrons in the core."], "structure": {"cell": {"a": 10.028, "b": 8.118, "c": 10.469}, "sites": [["Tb", "4c", 0, 0.1184, 0.25], ["Tb", "8e", 0.2954, 0, 0], ["Tl", "4c", 0, 0.505, 0.25], ["Tl", "8f", 0, 0.1956, 0.5389], ["Tl", "8g", 0.22, 0.7928, 0.25]], "relaxed_in": "r²SCAN", "starting_structure": "a calculated one from the Materials Project"}, "values": {"filled_shells": {"Tb 5d": {"electrons_per_atom": 2.1, "centre_eV": -2.05, "lower_mark_eV": -7.4, "upper_mark_eV": -0.3}, "Tl 6s": {"electrons_per_atom": 1.3, "centre_eV": -6.7, "lower_mark_eV": -9.2, "upper_mark_eV": -3.6}, "Tl 6p": {"electrons_per_atom": 2.0, "centre_eV": -2.5, "lower_mark_eV": -7.6, "upper_mark_eV": -0.5}}, "states_at_the_fermi_level_per_eV_per_atom": 0.48, "mean_states_per_eV_per_atom_in_ranges_from_the_fermi_level": {"−1.5 to 0 eV": 0.65, "−0.3 to 0 eV": 0.53, "0 to 0.3 eV": 0.48, "0 to 1.5 eV": 0.5}, "shares_at_the_fermi_level_percent": {"Tb 5d": 56, "Tl 6p": 36, "Tl 6s": 4, "the rest": 4}, "states_at_the_fermi_level_per_eV_per_atom_of_its_element": {"Tb 5d": 0.71, "Tl 6s": 0.034, "Tl 6p": 0.28}}, "ground_state": {"method": "r²SCAN", "program": "our DFT code", "energy_above_hull_meV_per_atom": 0, "magnetic_order_without_4f_moments": "none"}, "notes_on_the_results": {"notes": ["Within 1.5 eV of the Fermi level the density of states, per eV and atom and averaged over about 0.1 eV, is highest (0.87) at −1.40 eV. It stays above half of that from −1.88 to +0.23 eV, which reaches beyond those 1.5 eV. Within 1.5 eV of the Fermi level it is lowest (0.41) at +0.30 eV."]}, "run_times": {"this_property": ["Our DFT code, r²SCAN single point with density of states (16 atoms, 144 k-points, 847-point k-mesh for the density of states): 58 s on 16 vCPUs (AMD EPYC)."]}}